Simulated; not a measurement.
{"series": "Exchange of hydroxide, oxide or water for C₂H₄O₂, to give M(VI) with 2 × acetate, at a net charge of −2", "what_changes": "the element M", "about": "These values are gathered from the members' own records, and the series may have further members that aren't given here. A pair of members is compared in the methods that have both. The methods disagree on it if two put it in opposite orders, each by more than any stated margin, and it's otherwise too close to tell if one is within that margin. Signs are counted likewise. A percentage is null where the mean size is within the margin. Agreement between methods doesn't show that they're right.", "quantities": [{"quantity": "log₁₀ K of exchange, with 12 outer waters", "methods_and_checks": ["Single points in def2-TZVPD and SMD water, with any CCSD(T) in a local approximation (DLPNO) and near its basis limit, on B3LYP-D4's structures and vibrations of the lowest forms that a learned potential proposed, at 25 °C. Any CCSD(T) has ωB97M-V's outer waters. All methods share their arrangements, which scatter by about 6 kJ/mol a solute, so small differences between members may be chance. We found too few measured constants of this sort to check it. As a rough guide, this is the check of our binding constants. Against 553 binding constants that were measured, or follow from measured constants, ωB97M-V's values with 12 outer waters were 2.5 powers of ten off on average (50% of their mean size), with a mean error of +1.8.", "The local approximation can err more for a metal's oxo ions than for other species. On seven such reactions it was within 0.04 eV of canonical CCSD(T) for four, and off by 1.0, 2.2 and 2.3 powers of ten for the rest, the last being for HMnO₄'s pKa with no outer waters, which it puts at −2.0 against the canonical −4.3 (about 50% off)."], "members": [{"member": "Mo", "note": "[MoO₃(C₂H₃O₂)(OH)]²⁻ + C₂H₄O₂ ⇌ [MoO₃(C₂H₃O₂)₂(H₂O)]²⁻. Its record lists a doubt.", "ωB97M-V": 2.7, "PBE0-D3(BJ)": 0.7, "r²SCAN-D4": 2.7, "CCSD(T)": 4.4}, {"member": "W", "note": "[WO₂(C₂H₃O₂)(OH)₃]²⁻ + C₂H₄O₂ ⇌ [WO₂(C₂H₃O₂)₂(OH)₂]²⁻ + H₂O.", "ωB97M-V": 5.8, "PBE0-D3(BJ)": 4.9, "r²SCAN-D4": 4.6, "CCSD(T)": 5.8}], "agreement": {"margin": 0.5, "all methods": {"on_each_member's_sign": {"agree": 2, "disagree": 0}, "on_each_pair's_order": {"agree": 1, "disagree": 0}}, "PBE0-D3(BJ) against ωB97M-V": {"on_each_member's_sign": {"agree": 2, "disagree": 0}, "on_each_pair's_order": {"agree": 1, "disagree": 0}, "mean_difference": -1.45, "mean_absolute_difference_as_percent_of_the_mean_size": 34.1, "mean_absolute_difference_in_changes_between_members_as_percent_of_their_mean_size": 35.5}, "r²SCAN-D4 against ωB97M-V": {"on_each_member's_sign": {"agree": 2, "disagree": 0}, "on_each_pair's_order": {"agree": 1, "disagree": 0}, "mean_difference": -0.6, "mean_absolute_difference_as_percent_of_the_mean_size": 14.1, "mean_absolute_difference_in_changes_between_members_as_percent_of_their_mean_size": 38.7}, "CCSD(T) against ωB97M-V": {"on_each_member's_sign": {"agree": 2, "disagree": 0}, "on_each_pair's_order": {"agree": 1, "disagree": 0}, "mean_difference": 0.85, "mean_absolute_difference_as_percent_of_the_mean_size": 20.0, "mean_absolute_difference_in_changes_between_members_as_percent_of_their_mean_size": 54.8}}}, {"quantity": "log₁₀ K of exchange, with no outer waters", "methods_and_checks": ["Single points in def2-TZVPD and SMD water, with any CCSD(T) in a local approximation (DLPNO) and near its basis limit, on B3LYP-D4's structures and vibrations of the lowest forms that a learned potential proposed, at 25 °C. Each species' form was chosen by ωB97M-V, allowing for outer waters, and so needn't be its lowest without them, or in another method. We found too few measured constants of this sort to check it. As a rough guide, this is the check of our binding constants. Against 553 binding constants that were measured, or follow from measured constants, ωB97M-V's values with no outer waters were 9.3 powers of ten off on average (185% of their mean size), with a mean error of +9.3.", "The local approximation can err more for a metal's oxo ions than for other species. On seven such reactions it was within 0.04 eV of canonical CCSD(T) for four, and off by 1.0, 2.2 and 2.3 powers of ten for the rest, the last being for HMnO₄'s pKa with no outer waters, which it puts at −2.0 against the canonical −4.3 (about 50% off)."], "members": [{"member": "Mo", "note": "[MoO₃(C₂H₃O₂)(OH)]²⁻ + C₂H₄O₂ ⇌ [MoO₃(C₂H₃O₂)₂(H₂O)]²⁻. Its record lists a doubt.", "ωB97M-V": 1.0, "PBE0-D3(BJ)": 1.0, "r²SCAN-D4": 2.6, "LC-ωPBE-D3(BJ)": 0.8, "CCSD(T)": 2.7}, {"member": "W", "note": "[WO₂(C₂H₃O₂)(OH)₃]²⁻ + C₂H₄O₂ ⇌ [WO₂(C₂H₃O₂)₂(OH)₂]²⁻ + H₂O.", "ωB97M-V": 3.7, "PBE0-D3(BJ)": 3.6, "r²SCAN-D4": 3.4, "LC-ωPBE-D3(BJ)": 3.9, "CCSD(T)": 3.6}], "agreement": {"margin": 0.5, "all methods": {"on_each_member's_sign": {"agree": 2, "disagree": 0}, "on_each_pair's_order": {"agree": 1, "disagree": 0}}, "PBE0-D3(BJ) against ωB97M-V": {"on_each_member's_sign": {"agree": 2, "disagree": 0}, "on_each_pair's_order": {"agree": 1, "disagree": 0}, "mean_difference": -0.05, "mean_absolute_difference_as_percent_of_the_mean_size": 2.1, "mean_absolute_difference_in_changes_between_members_as_percent_of_their_mean_size": 3.7}, "r²SCAN-D4 against ωB97M-V": {"on_each_member's_sign": {"agree": 2, "disagree": 0}, "on_each_pair's_order": {"agree": 1, "disagree": 0}, "mean_difference": 0.65, "mean_absolute_difference_as_percent_of_the_mean_size": 40.4, "mean_absolute_difference_in_changes_between_members_as_percent_of_their_mean_size": 70.4}, "LC-ωPBE-D3(BJ) against ωB97M-V": {"on_each_member's_sign": {"agree": 2, "disagree": 0}, "on_each_pair's_order": {"agree": 1, "disagree": 0}, "mean_difference": 0.0, "mean_absolute_difference_as_percent_of_the_mean_size": 8.5, "mean_absolute_difference_in_changes_between_members_as_percent_of_their_mean_size": 14.8}, "CCSD(T) against ωB97M-V": {"on_each_member's_sign": {"agree": 2, "disagree": 0}, "on_each_pair's_order": {"agree": 1, "disagree": 0}, "mean_difference": 0.8, "mean_absolute_difference_as_percent_of_the_mean_size": 38.3, "mean_absolute_difference_in_changes_between_members_as_percent_of_their_mean_size": 66.7}}}, {"quantity": "the product's shortest bond from the centre to that ligand, in Å", "methods_and_checks": ["B3LYP-D4 in C-PCM water, with no outer waters. Each species' form was chosen by ωB97M-V, allowing for outer waters, and so needn't be its lowest without them, or in another method."], "members": [{"member": "Mo", "note": "In [MoO₃(C₂H₃O₂)₂(H₂O)]²⁻.", "B3LYP-D4": 2.245}, {"member": "W", "note": "In [WO₂(C₂H₃O₂)₂(OH)₂]²⁻.", "B3LYP-D4": 2.233}]}]}